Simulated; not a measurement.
{"formula": "Ba5Cd2Sb5F", "space_group": "Cmcm", "property": "electric field gradients and quadrupole couplings", "method": {"name": "r²SCAN+rVV10", "program": "dft", "known_error": "In our tests on 74 crystals, 83 quadrupole couplings of various elements lay typically 10% from the measured ones, and within 25% four times in five, though small ones can be far off."}, "notes": ["The gradients are for atoms at rest. Vzz is the tensor's principal value of largest size. A coupling is the size of eQVzz/h, for the isotope's tabulated quadrupole moment Q (Stone, IAEA, INDC(NDS)-0833, 2021). A site's number counts its element's sites in the structure's order.", "Spin–orbit coupling is left out, which can move the gradients at and beside Sb. In our tests it moved some heavy elements' by next to nothing, and Bi's in Bi₂Se₃ by over half."], "caution": "Some of these results are doubtful; see the notes after them.", "values": {"sites": {"Ba1": {"Vzz_1e21_V_per_m2": 7.67, "asymmetry": 0.46, "isotope": "137Ba", "quadrupole_coupling_size_MHz": 43.8, "highest_NQR_line_MHz": 22.6}, "Ba2": {"Vzz_1e21_V_per_m2": -7.56, "asymmetry": 0.28, "isotope": "137Ba", "quadrupole_coupling_size_MHz": 43.1, "highest_NQR_line_MHz": 21.8}, "Ba3": {"Vzz_1e21_V_per_m2": 6.86, "asymmetry": 0.39, "isotope": "137Ba", "quadrupole_coupling_size_MHz": 39.1, "highest_NQR_line_MHz": 20.1}, "Ba4": {"Vzz_1e21_V_per_m2": -3.74, "asymmetry": 0.03, "isotope": "137Ba", "quadrupole_coupling_size_MHz": 21.3, "highest_NQR_line_MHz": 10.7}, "Cd": {"Vzz_1e21_V_per_m2": 3.86, "asymmetry": 0.91}, "Sb1": {"Vzz_1e21_V_per_m2": -20.4, "asymmetry": 0.66, "Vzz_axis": "along a", "isotope": "121Sb", "quadrupole_coupling_size_MHz": 268, "highest_NQR_line_MHz": 75.1}, "Sb2": {"Vzz_1e21_V_per_m2": -23.0, "asymmetry": 0.4, "Vzz_axis": "at 88° to its shortest bond (to Cd)", "isotope": "121Sb", "quadrupole_coupling_size_MHz": 302, "highest_NQR_line_MHz": 88.0}, "Sb3": {"Vzz_1e21_V_per_m2": 38.4, "asymmetry": 0.62, "Vzz_axis": "towards a neighbouring Sb", "isotope": "121Sb", "quadrupole_coupling_size_MHz": 504, "highest_NQR_line_MHz": 142}, "F": {"Vzz_1e21_V_per_m2": 1.22, "asymmetry": 0.11}}}, "structure": {"cell": {"a": 4.941, "b": 23.175, "c": 15.384}, "sites": [["Ba", "4a", 0, 0, 0], ["Ba", "4c", 0, 0.0958, 0.25], ["Ba", "4c", 0, 0.8989, 0.25], ["Ba", "8f", 0, 0.2755, 0.6184], ["Cd", "8f", 0, 0.3666, 0.0897], ["Sb", "4c", 0, 0.2917, 0.25], ["Sb", "8f", 0, 0.149, 0.0088], ["Sb", "8f", 0, 0.4906, 0.1584], ["F", "4c", 0, 0.6499, 0.25]], "relaxed_in": "r²SCAN+rVV10", "starting_structure": "a measured one from the Crystallography Open Database"}, "ground_state": {"method": "r²SCAN+rVV10", "program": "dft", "energy_above_hull_meV_per_atom": 0, "magnetic_order": "none"}, "notes_on_the_results": {"notes": ["By Löwdin's projections, Sb1's p orbital along the axis of Vzz holds 1.41 electrons, and the two across it 1.34 each on average; Sb2's p orbital along the axis of Vzz holds 1.47 electrons, and the two across it 1.35 each on average; Sb3's p orbital along the axis of Vzz holds 0.97 electrons, and the two across it 1.41 each on average. These counts move charge from anions to cations, so they compare only between sites with like neighbours, and to about 0.03 electron. In our tests such counts followed large changes of a gradient, but not always those of about 10%.", "At Ba1, Ba2, Ba3, Ba4, Cd and F, a coarser mesh of k-points may change the gradient by up to a quarter, or by 0.04 × 10²¹ V/m² where it is small.", "Where the asymmetry is near 1, Vzz's sign and axis say little.", "The remaining notes are on the crystal's structure and ground state.", "The ground state's bands, in r²SCAN+rVV10, touch or overlap only slightly, and that functional can close a real gap."]}, "run_times": {"this_property": ["r²SCAN+rVV10 single point with electric field gradients, 2 runs (26 atoms): 32 s (81 k-points) and 50 s (144 k-points) on 16 vCPUs (AMD EPYC).", "r²SCAN+rVV10 single point (26 atoms, 120 k-points): 67 s on 16 vCPUs (AMD EPYC).", "Together these used 40 vCPU-minutes."]}}